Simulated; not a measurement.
{"formula": "RhPd3B2", "space_group": "Pm", "property": "Bader charges", "method": {"name": "r²SCAN, with Bader's analysis of the density", "program": "our DFT code", "known_error": "In our tests on over 100 crystals, our DFT code's and VASP's mean charges of an element differed by 0.01 e in the median, and by about 0.3 e at most, in perchlorates, where our DFT code's match a calculation with all the electrons."}, "notes": ["A Bader charge is not an oxidation state: in a salt it's usually smaller, and in an alloy it also counts how the atoms share the space.", "Our own script averages the atoms' charges, and gives any maximum of the density on a bond between two like atoms of a non-metal or metalloid to those atoms.", "Electrons between the atoms, as in an electride, count as an atom's unless the density has a maximum there."], "structure": {"cell": {"a": 4.863, "b": 3.17, "c": 4.863, "beta": 91.54}, "sites": [["Rh", "1a", 0, 0, 0], ["Pd", "1a", 0.5015, 0, 0.2841], ["Pd", "1b", 0.502, 0.5, 0.7846], ["Pd", "1b", 0.9973, 0.5, 0.4968], ["B", "1a", 0.7556, 0, 0.649], ["B", "1b", 0.2334, 0.5, 0.127]], "relaxed_in": "r²SCAN", "starting_structure": "a calculated one from the Open Quantum Materials Database"}, "values": {"mean_charges_e": {"Rh": -0.19, "Pd": -0.08, "B": 0.22}, "mean_basin_volumes_Å3": {"Rh": 15.6, "Pd": 15.5, "B": 6.4}}, "ground_state": {"method": "r²SCAN", "program": "our DFT code", "energy_above_hull_meV_per_atom": 13, "magnetic_order": "none"}, "run_times": {"this_property": ["Our DFT code, r²SCAN single point with Bader charges (6 atoms, 1,100 k-points): 41 s on 4 vCPUs (AMD EPYC)."]}}